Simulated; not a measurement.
{"formula": "Sc3PtGe3", "space_group": "C2/m", "property": "Bader charges", "method": {"name": "r²SCAN, with Bader's analysis of the density", "program": "our DFT code", "known_error": "In our tests on over 100 crystals, our DFT code's and VASP's mean charges of an element differed by 0.01 e in the median, and by about 0.3 e at most, in perchlorates, where our DFT code's match a calculation with all the electrons."}, "notes": ["Sites are numbered by element in the order of the structure's list, and are given only where an element's atoms differ by 0.05 e or more.", "A Bader charge is not an oxidation state: in a salt it's usually smaller, and in an alloy it also counts how the atoms share the space.", "Our own script averages the atoms' charges, and gives any maximum of the density on a bond between two like atoms of a non-metal or metalloid to those atoms.", "Electrons between the atoms, as in an electride, count as an atom's unless the density has a maximum there.", "The values leave out spin–orbit coupling."], "structure": {"cell": {"a": 10.073, "b": 4.1, "c": 13.253, "beta": 109.1}, "sites": [["Sc", "4i", 0.0245, 0, 0.3748], ["Sc", "4i", 0.1016, 0, 0.9249], ["Sc", "4i", 0.2343, 0, 0.2257], ["Pt", "4i", 0.2607, 0, 0.6142], ["Ge", "4i", 0.3701, 0, 0.4578], ["Ge", "4i", 0.3751, 0, 0.9254], ["Ge", "4i", 0.4841, 0, 0.773]], "relaxed_in": "r²SCAN", "starting_structure": "a calculated one from the Alexandria database"}, "values": {"mean_charges_e": {"Sc": 1.54, "Pt": -1.53, "Ge": -1.03}, "charges_of_unlike_sites_e": {"Sc1": 1.59, "Sc2": 1.47, "Sc3": 1.56, "Ge1": -0.29, "Ge2": -1.5, "Ge3": -1.29}, "mean_basin_volumes_Å3": {"Sc": 11.8, "Pt": 24.1, "Ge": 23.3}}, "ground_state": {"method": "r²SCAN", "program": "our DFT code", "energy_above_hull_meV_per_atom": 20, "magnetic_order": "none"}, "run_times": {"this_property": ["Our DFT code, r²SCAN single point with Bader charges (14 atoms, 400 k-points): 24 s on 16 vCPUs (AMD EPYC)."]}}